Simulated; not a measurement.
{"formula": "YSc3In4", "space_group": "Pmma", "property": "electric field gradients and quadrupole couplings", "method": {"name": "r²SCAN", "program": "dft", "known_error": "In our tests on 74 crystals, none a known magnet or with a U, 83 quadrupole couplings lay typically 10% from the measured ones, but small ones can be far off, and in four salts with nearly degenerate d orbitals Fe's Mössbauer splittings were mostly 1.6 to 3 times too large."}, "notes": ["The gradients are for atoms at rest. Vzz is the tensor's principal value of largest size. A coupling is the size of eQVzz/h, for the isotope's tabulated quadrupole moment Q (Stone, IAEA, INDC(NDS)-0833, 2021). A site's number counts its element's sites in the structure's order.", "Spin–orbit coupling is left out, which can move the gradients at and beside In. In our tests it moved some heavy elements' by next to nothing, and Bi's in Bi₂Se₃ by over half.", "The gradients are those of the magnetic state, whose order, uneven filling of the orbitals or slight distortion can give a site a gradient or an asymmetry that the structure's symmetry forbids. Where it makes a site's atoms differ, the largest is given. An NQR line leaves out the hyperfine field of that order, which would split it."], "caution": "Some of these results are doubtful; see the notes after them.", "structure": {"cell": {"a": 10.449, "b": 6.59, "c": 5.421}, "sites": [["Y", "2a", 0, 0, 0], ["Sc", "2b", 0, 0.5, 0], ["Sc", "2e", 0.25, 0, 0.3977], ["Sc", "2f", 0.25, 0.5, 0.377], ["In", "4h", 0, 0.2599, 0.5], ["In", "4k", 0.25, 0.2605, 0.8776]], "relaxed_in": "r²SCAN", "starting_structure": "a calculated one from the Alexandria database"}, "values": {"sites": {"Y": {"Vzz_1e21_V_per_m2": -2.43, "asymmetry": 0.51}, "Sc1": {"Vzz_1e21_V_per_m2": 1.38, "asymmetry": 0.65, "isotope": "45Sc", "quadrupole_coupling_size_MHz": 7.36, "highest_NQR_line_MHz": 1.51}, "Sc2": {"Vzz_1e21_V_per_m2": -1.57, "asymmetry": 0.36, "isotope": "45Sc", "quadrupole_coupling_size_MHz": 8.37, "highest_NQR_line_MHz": 1.77}, "Sc3": {"Vzz_1e21_V_per_m2": -0.92, "asymmetry": 0.65, "isotope": "45Sc", "quadrupole_coupling_size_MHz": 4.87, "highest_NQR_line_MHz": 0.998}, "In1": {"Vzz_1e21_V_per_m2": -13.5, "asymmetry": 0.36, "Vzz_axis": "at 48° to its shortest bond (to Sc)", "isotope": "115In", "quadrupole_coupling_size_MHz": 251, "highest_NQR_line_MHz": 41.4}, "In2": {"Vzz_1e21_V_per_m2": 5.67, "asymmetry": 0.3, "Vzz_axis": "towards a neighbouring In", "isotope": "115In", "quadrupole_coupling_size_MHz": 106, "highest_NQR_line_MHz": 17.5}}}, "ground_state": {"method": "r²SCAN", "program": "dft", "energy_above_hull_meV_per_atom": 33, "magnetic_order": "antiferromagnetic", "kind_of_order_is_decided_in_this_method": false}, "notes_on_the_results": {"notes": ["By Löwdin's projections, In1's p orbital along the axis of Vzz holds 1.00 electrons, and the two across it 0.74 each on average; In2's p orbital along the axis of Vzz holds 0.76 electrons, and the two across it 0.87 each on average. These counts move charge from anions to cations, so they compare only between sites with like neighbours, and to about 0.03 electron. In our tests such counts followed large changes of a gradient, but not always those of about 10%.", "At Y, Sc1, Sc2 and Sc3, a coarser mesh of k-points may change the gradient by up to a quarter, or by 0.04 × 10²¹ V/m² where it is small.", "The remaining notes are on the crystal's structure and ground state.", "The magnetic order is undecided, since the lowest states are too close to rank with confidence. DFT often gives a metal weak moments that the real one lacks, so this one's may not be real."]}, "run_times": {"this_property": ["r²SCAN single point with electric field gradients, 2 runs (32 atoms, spin-polarised): 81 s (72 k-points) and 2.8 min (144 k-points) on 16 vCPUs (AMD EPYC).", "r²SCAN single point (32 atoms, 128 k-points, spin-polarised): 3.2 min on 16 vCPUs (AMD EPYC).", "Together these used 2.0 vCPU-hours."]}}